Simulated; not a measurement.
{"formula": "NiP2O6", "space_group": "C2/c", "property": "altermagnetism and spin splitting", "method": {"name": "r²SCAN+U (U = 2.4 eV on Ni)", "program": "dft", "known_error": "Its classing of a given order agreed with a second analysis for all 137 antiferromagnets in our tests, so it is as sure as the calculated order and structure."}, "notes": ["The remaining notes are on the crystal's structure and ground state.", "In our tests on oxides of divalent Mn or Ni, the gap in r²SCAN with a U was mostly too narrow, by up to 1.8 eV.", "r²SCAN+U can choose the wrong magnetic order, or give one to a crystal that really has none."], "values": {"is_altermagnet": false, "largest_spin_moment_within_a_sphere_μB": 1.75, "best_other_order_less_best_altermagnet_meV_per_magnetic_atom": -1.3}, "structure": {"cell": {"a": 11.643, "b": 8.23, "c": 9.891, "beta": 118.56}, "sites": [["Ni", "4c", 0.25, 0.25, 0], ["Ni", "4e", 0, 0.5569, 0.25], ["P", "8f", 0.0104, 0.2392, 0.4773], ["P", "8f", 0.1974, 0.0081, 0.6977], ["O", "8f", 0.0334, 0.3826, 0.4057], ["O", "8f", 0.0485, 0.2576, 0.9164], ["O", "8f", 0.0753, 0.1089, 0.1522], ["O", "8f", 0.146, 0.1451, 0.5674], ["O", "8f", 0.2002, 0.4158, 0.823], ["O", "8f", 0.2346, 0.0755, 0.8505]], "relaxed_in": "r²SCAN+U (U = 2.4 eV on Ni)", "starting_structure": "a calculated one from the Materials Project"}, "ground_state": {"method": "r²SCAN+U", "program": "dft", "energy_above_hull_meV_per_atom": 0, "magnetic_order": "antiferromagnetic"}, "notes_on_the_results": {"notes": ["In the calculated order, spins are parallel out to 3.20 Å, and opposed in all of the Ni2–Ni2 pairs at 5.03 Å and in all of the Ni1–Ni2 pairs at 5.28 Å. An element's sites are numbered as they come in the structure. The real crystal's pattern can be another.", "It isn't an altermagnet, since a translation takes one spin's atoms to the other's, which makes the two spins' bands the same at every k-point. Of the orders that were searched, the best altermagnet lies 1.3 meV per Ni higher. That compares the best order of each sort on the structure and k-points of the search's rougher runs, and so leaves out what each gains by relaxing."]}}